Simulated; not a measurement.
{"title": "H(g) + F* → HF(g), at a surface C atom on otherwise H-covered diamond(110)", "sort": "abstraction by a radical", "process": "epitaxy on diamond from the vapour, or its doping, pretreatment or contamination", "equation": "H(g) + F* → HF(g)", "surface": "H-covered diamond(110): unreconstructed. Each dangling bond bears H, except at the reacting site. The site is two bonded surface atoms (C and C), of which the first bears F and the second H. The step takes place at the first of those two atoms. In the equation, * marks a group on the surface.", "molecules": ["atomic hydrogen"], "series": [{"series": "abstraction by a radical, as the reaction changes (crystal: diamond; face: (110); cover of the other sites: H; other atom's group: H; at a surface C atom)", "what_changes": "the reaction", "here": "H(g) + F* → HF(g)"}, {"series": "abstraction by a radical, as the face changes (reaction: H(g) + F* → HF(g); crystal: diamond; cover of the other sites: H; other atom's group: H; at a surface C atom)", "what_changes": "the face", "here": "(110)"}], "method": {"slab": "The slab has 4 atomic layers, and was built at the bulk's r²SCAN+rVV10 lattice constants. Its lowest layer is held, as is the underside's ending of H. The top's reconstruction and cover were chosen, and weren't tested against others. For this record DFT relaxed all but the 48 held atoms of the slab's 144 (C₉₆H₄₇F), in a periodic cell of 10.06 by 10.67 Å at 90° (1.07 nm²) that is 20 Å high.", "dft": "Plane-wave PAW DFT in our DFT code, with a cutoff of 570 eV (around which the plane waves fade out), a 2×2 mesh of k-points shifted from Γ by 0.5 and 0.5 of a step, Gaussian smearing of 0.02 eV and a dipole correction. Each gas is one molecule in a box, at the same cutoff. Structures were converged on r²SCAN+rVV10's own forces, to 0.03 eV/Å unless a doubt says otherwise, by our optimiser, in which a learned potential only chooses the next point. Each energy is then a single point with a search for lower electronic states, magnetic ones included. The values in HSE06-D3(BJ), rev-vdW-DF2, RPBE and ωB97M-V are such single points on r²SCAN+rVV10's structures, and not those methods' own minima or saddles. RPBE has no dispersion term, so can put a state that dispersion binds, as it does a large adsorbed molecule, far too high.", "search": "The radical was set down by rule at the most open site, and the path was sought in DFT from there. That came after searches with a learned potential had given no path. Each saddle has a negative curvature in DFT, and was followed down on both sides. Another path, or another reaction altogether, may exist.", "clusters": "A value “on a cluster” is the slab's in ωB97M-V, plus the named method's less ωB97M-V's on C4H10F, which is cut from each structure around the reacting atoms, with H on its 7 cut bonds. A gas is its own cluster. Those runs are our DFT code's, all-electron and scalar-relativistic, with the functionals in x2c-TZVPPall with added diffuse functions, and with no counterpoise correction. CCSD(T) is on restricted Hartree–Fock orbitals, with a frozen core and frozen natural orbitals, in x2c-TZVPPall, and MP2 adds the step to x2c-QZVPPall with diffuse functions, without extrapolating. Whatever the cluster leaves out, such as most of a molecule's binding by dispersion, stays the hybrid's. As a test of the cut, the change from r²SCAN+rVV10 to ωB97M-V in the barrier differs by 0.07 eV between cluster and slab, or 10% of that value.", "zero_point_terms": "They are harmonic, from the vibrations of 8 atoms at and around the reacting bonds, with all the others held. Each is for r²SCAN+rVV10's own states, and needn't suit a method whose value is between others.", "warnings": "The optimiser's points go through the program's interface for dynamics, which can warn of a trajectory's energy whenever the search jumps to an unrelated structure. A real change of electronic state at a given structure shows against its single point, and is then listed as a doubt."}, "known_errors": ["This sort of step missed our check against measurements. Against 3 measured activation energies for an H atom to take hydrogen from silicon or diamond, with zero-point terms added and the lowest of our mechanisms for each, r²SCAN+rVV10 was off by 0.15 eV on average (131% of their mean size), and too low in each. Most of that error is diamond's, as silicon has almost no barrier.", "On our structures, mostly of non-metals, VASP's single points repeated 133 of r²SCAN+rVV10's barriers to 0.008 eV on average (1% of their mean size), and 159 reaction energies to 0.012 eV (1%). A finer k-mesh moved such values by under 0.01 eV on average (under 1%), and by 0.17 eV at most.", "Energies are electronic ones, extrapolated to no smearing, with no zero-point, thermal or entropy terms and no spin–orbit coupling. They hold for this slab and coverage, and the slab's size wasn't varied for this case."], "reacting_bonds": {"site_and_mechanism": "the radical bonds to the F atom", "bonds_to_form": ["H145–F143"], "bonds_to_break": ["C11–F143"]}, "outcome": "One saddle was found on the path.", "values": [{"quantity": "barrier", "definition": "The energy of the saddle less that of the path's start.", "eV": {"r²SCAN+rVV10": 0.65, "CCSD(T) on a cluster": 1.07, "HSE06-D3(BJ)": 0.89, "rev-vdW-DF2": 0.5, "RPBE": 0.52, "ωB97M-V": 1.0}, "agreement": "The slab's 4 methods with dispersion span 0.50 eV, or 77% of r²SCAN+rVV10's value.", "zero_point_term_to_add_eV": {"r²SCAN+rVV10": -0.01}}, {"quantity": "saddle's energy from the gas", "definition": "The energy of the saddle less that of the reactants apart. It's negative where the saddle lies below the gas's level.", "eV": {"r²SCAN+rVV10": 0.57, "CCSD(T) on a cluster": 1.08, "HSE06-D3(BJ)": 0.87, "rev-vdW-DF2": 0.42, "RPBE": 0.59, "ωB97M-V": 1.02}, "agreement": "The slab's 4 methods with dispersion agree on the sign, and span 0.60 eV, or 105% of r²SCAN+rVV10's value. RPBE, without dispersion, has the same sign as r²SCAN+rVV10.", "zero_point_term_to_add_eV": {"r²SCAN+rVV10": 0.01}}, {"quantity": "reverse barrier", "definition": "The energy of the saddle less that of the path's end.", "eV": {"r²SCAN+rVV10": 1.83, "CCSD(T) on a cluster": 2.24, "HSE06-D3(BJ)": 2.08, "rev-vdW-DF2": 1.7, "RPBE": 2.07, "ωB97M-V": 2.09}, "agreement": "The slab's 4 methods with dispersion span 0.39 eV, or 21% of r²SCAN+rVV10's value.", "zero_point_term_to_add_eV": {"r²SCAN+rVV10": -0.15}}, {"quantity": "largest rise", "definition": "Each method's own largest rise from one state to a later one, between the reactants and the products, among the states that it calculated. In r²SCAN+rVV10 it's from the path's start to the saddle.", "eV": {"r²SCAN+rVV10": 0.65, "CCSD(T) on a cluster": 1.08, "HSE06-D3(BJ)": 0.89, "rev-vdW-DF2": 0.5, "RPBE": 0.59, "ωB97M-V": 1.02}, "agreement": "The slab's 4 methods with dispersion span 0.52 eV, or 80% of r²SCAN+rVV10's value.", "zero_point_term_to_add_eV": {"r²SCAN+rVV10": -0.01}}, {"quantity": "adsorption energy", "definition": "The energy of the path's start less that of the reactants apart. It's negative where the gas binds, before it reacts. That state is only where the aimed path led.", "eV": {"r²SCAN+rVV10": -0.08, "CCSD(T) on a cluster": 0.01, "HSE06-D3(BJ)": -0.03, "rev-vdW-DF2": -0.08, "RPBE": 0.07, "ωB97M-V": 0.02}, "agreement": "The slab's 4 methods with dispersion lie on both sides of zero, and span 0.10 eV. RPBE, without dispersion, has the opposite sign to r²SCAN+rVV10.", "zero_point_term_to_add_eV": {"r²SCAN+rVV10": 0.02}}, {"quantity": "reaction energy", "definition": "The energy of the products apart less that of the reactants apart. It's negative where the step releases energy. The surface after was relaxed from this path's end, and may not be in its lowest form.", "eV": {"r²SCAN+rVV10": -1.2, "CCSD(T) on a cluster": -1.11, "HSE06-D3(BJ)": -1.19, "rev-vdW-DF2": -1.24, "RPBE": -1.55, "ωB97M-V": -1.02}, "agreement": "The slab's 4 methods with dispersion agree on the sign, and span 0.22 eV, or 18% of r²SCAN+rVV10's value. RPBE, without dispersion, has the same sign as r²SCAN+rVV10.", "zero_point_term_to_add_eV": {"r²SCAN+rVV10": 0.15}}, {"quantity": "reaction energy before anything leaves", "definition": "The energy of the path's end less that of the reactants apart.", "eV": {"r²SCAN+rVV10": -1.25, "CCSD(T) on a cluster": -1.16, "HSE06-D3(BJ)": -1.21, "rev-vdW-DF2": -1.28, "RPBE": -1.48, "ωB97M-V": -1.07}, "agreement": "The slab's 4 methods with dispersion agree on the sign, and span 0.21 eV, or 17% of r²SCAN+rVV10's value. RPBE, without dispersion, has the same sign as r²SCAN+rVV10.", "zero_point_term_to_add_eV": {"r²SCAN+rVV10": 0.16}}, {"quantity": "desorption energy of what leaves", "definition": "The energy of the products apart less that of the path's end. It includes the surface's relaxation afterwards, and no barrier to it was searched for.", "eV": {"r²SCAN+rVV10": 0.06, "CCSD(T) on a cluster": 0.05, "HSE06-D3(BJ)": 0.02, "rev-vdW-DF2": 0.04, "RPBE": -0.07, "ωB97M-V": 0.05}, "agreement": "The slab's 4 methods with dispersion agree on the sign, and span 0.04 eV. RPBE, without dispersion, has the opposite sign to r²SCAN+rVV10.", "zero_point_term_to_add_eV": {"r²SCAN+rVV10": -0.02}}], "rate_constants": {"about": "log₁₀ of rates in s⁻¹ over one saddle at one site, by harmonic transition-state theory. Each takes its method's energies, and r²SCAN+rVV10's quantum vibrations of the atoms that the zero-point terms cover, with those under 50 cm⁻¹ raised to that. The spread is that of the methods with dispersion. It isn't the whole error, since tunnelling, other paths, anharmonic motion and the other atoms' entropy are left out. None is given where a barrier is too low for the theory, or from a molecule that the method binds by under 3kT. They haven't been checked against measurements, and aren't rates of growth or etching.", "tables": [{"of": "From the gas over the saddle. It's for a free site and an ideal gas at 1 Torr, and holds while adsorbed molecules mostly desorb again. None is given where they would mostly fill the site.", "rates": [{"celsius": 700, "log10_per_second": {"r²SCAN+rVV10": 2.7, "CCSD(T) on a cluster": 0.1, "HSE06-D3(BJ)": 1.2, "rev-vdW-DF2": 3.5, "RPBE": 2.7, "ωB97M-V": 0.4}, "spread_in_decades": 3.4}, {"celsius": 900, "log10_per_second": {"r²SCAN+rVV10": 3.3, "CCSD(T) on a cluster": 1.1, "HSE06-D3(BJ)": 2.0, "rev-vdW-DF2": 3.9, "RPBE": 3.2, "ωB97M-V": 1.4}, "spread_in_decades": 2.8}, {"celsius": 1100, "log10_per_second": {"r²SCAN+rVV10": 3.7, "CCSD(T) on a cluster": 1.8, "HSE06-D3(BJ)": 2.6, "rev-vdW-DF2": 4.2, "RPBE": 3.6, "ωB97M-V": 2.0}, "spread_in_decades": 2.4}]}]}, "states": {"about": "All of these are r²SCAN+rVV10's, unless a key names another method. An atom's number is its place in the cell, and a bonded neighbour is any atom within about 1.3 times the sum of the covalent radii, which at a saddle can be a mere contact. Energies count from the surface before the step, with any arriving gas far away. An imaginary wavenumber is from DFT's curvature along a direction that the optimiser's model gave, so its size is a lower limit. Stiff vibrations are the harmonic ones above 1300 cm⁻¹, of the atoms around the reacting bonds alone. Atoms' moments are Hirshfeld's. A slab's gap and edges are those of the whole thin slab at its k-points, surface states and underside included, so they aren't the material's own. Those points omit Γ, so they can overstate even the slab's gap, and serve only to compare states. Where a molecule has no bound empty level, its LUMO is a state of its box. The dipole is the whole cell's, and is positive where its positive end is on top.", "in_order": [{"state": "the surface before the step", "is": "a minimum", "lengths_Å": {"C11–F143": 1.44}, "stiff_vibrations_per_cm": [1341, 1368, 3049, 3054], "bonded_neighbours_Å": {"C11": "F143 1.44, C6 1.51, C7 1.51, C35 1.54", "F143": "C11 1.44"}, "bader_charges_e": {"C11": 0.45, "F143": -0.68}, "gap_eV": {"r²SCAN+rVV10": 3.45, "HSE06-D3(BJ)": 3.92}, "band_edges_from_the_vacuum_eV": {"r²SCAN+rVV10": {"highest_filled": -4.3, "lowest_empty": -0.85}, "HSE06-D3(BJ)": {"highest_filled": -4.8, "lowest_empty": -0.88}}, "dipole_e_Å": -0.2}, {"state": "the arriving gas", "is": "an atom of H", "bonded_neighbours_Å": {"H145": "none"}, "bader_charges_e": {"H145": 0.0}, "moments_muB": {"molecule": 1.0, "H145": 1.0}}, {"state": "the path's start", "is": "a minimum", "energy_eV": -0.08, "lengths_Å": {"H145–F143": 2.98, "C11–F143": 1.44}, "stiff_vibrations_per_cm": [1341, 1367, 3051, 3054], "bonded_neighbours_Å": {"C11": "F143 1.44, C7 1.51, C6 1.51, C35 1.54", "F143": "C11 1.44", "H145": "none"}, "bader_charges_e": {"C11": 0.45, "F143": -0.68, "H145": 0.01}, "moments_muB": {"cell": 1.0, "H145": 0.88}, "gap_eV": {"r²SCAN+rVV10": 1.54, "HSE06-D3(BJ)": 3.37}, "dipole_e_Å": -0.22}, {"state": "the saddle", "is": "a saddle", "energy_eV": 0.57, "lengths_Å": {"H145–F143": 1.36, "C11–F143": 1.76}, "angles_deg": {"C11–F143–H145": 178}, "imaginary_wavenumber_per_cm": 1066, "stiff_vibrations_per_cm": [1368, 1368, 3076, 3077], "bonded_neighbours_Å": {"C11": "C7 1.49, C6 1.49, C35 1.51, F143 1.76", "F143": "C11 1.76", "H145": "none"}, "bader_charges_e": {"C11": 0.14, "F143": -0.61, "H145": 0.1}, "moments_muB": {"cell": 1.0, "H145": 0.6, "C11": 0.18}, "gap_eV": {"r²SCAN+rVV10": 2.52, "HSE06-D3(BJ)": 3.02}, "dipole_e_Å": -0.44}, {"state": "the path's end", "is": "a minimum", "energy_eV": -1.25, "lengths_Å": {"H145–F143": 0.92, "C11–F143": 3.11}, "stiff_vibrations_per_cm": [1350, 1358, 3036, 3039, 4079], "bonded_neighbours_Å": {"C11": "C6 1.49, C7 1.49, C35 1.49", "F143": "H145 0.92", "H145": "F143 0.92"}, "bader_charges_e": {"C11": -0.07, "F143": -0.72, "H145": 0.71}, "moments_muB": {"cell": 1.0, "C11": 0.58}, "gap_eV": {"r²SCAN+rVV10": 2.35, "HSE06-D3(BJ)": 2.79}, "dipole_e_Å": 0.26}, {"state": "the surface after the step", "is": "a minimum", "stiff_vibrations_per_cm": [1349, 1356, 3030, 3032], "bonded_neighbours_Å": {"C11": "C6 1.49, C7 1.49, C35 1.49"}, "bader_charges_e": {"C11": -0.08}, "moments_muB": {"cell": 1.0, "C11": 0.58}, "gap_eV": {"r²SCAN+rVV10": 2.33, "HSE06-D3(BJ)": 3.05}, "band_edges_from_the_vacuum_eV": {"r²SCAN+rVV10": {"highest_filled": -3.56, "lowest_empty": -1.23}, "HSE06-D3(BJ)": {"highest_filled": -4.0, "lowest_empty": -0.95}}, "dipole_e_Å": -0.08}, {"state": "the leaving gas", "is": "a molecule of HF", "lengths_Å": {"H145–F143": 0.92}, "stiff_vibrations_per_cm": [4095], "bonded_neighbours_Å": {"F143": "H145 0.92", "H145": "F143 0.92"}, "bader_charges_e": {"F143": -0.72, "H145": 0.72}, "homo_lumo_gap_eV": {"r²SCAN+rVV10": 9.74, "HSE06-D3(BJ)": 10.74}}]}, "structures": {"about": "Positions in Å of the reacting groups and the atoms that hold them, with the vacuum along +z. The slab is periodic in its plane, so two bonded atoms may be printed a cell apart. The minima and saddles are r²SCAN+rVV10's.", "the path's start": "C6 3.77 2.67 10.61; C7 6.29 2.67 10.61; C11 5.03 3.50 10.61; C35 5.03 4.46 9.41; F143 5.03 4.13 11.90; H145 5.14 6.67 13.45", "the saddle": "C6 3.77 2.69 10.62; C7 6.29 2.69 10.62; C11 5.03 3.47 10.54; C35 5.03 4.46 9.41; F143 5.03 4.14 12.18; H145 5.03 4.60 13.45", "the path's end": "C6 3.78 2.71 10.63; C7 6.28 2.71 10.63; C11 5.03 3.51 10.53; C35 5.03 4.46 9.38; F143 4.94 3.70 13.64; H145 4.95 4.01 14.50"}, "run_times": ["relaxations with the learned potential PET-MAD and D3(BJ) (144 atoms): 52 s on 8 vCPUs (AMD EPYC).", "search for the step's paths with the learned potential PET-MAD and D3(BJ), 2 runs (145 atoms): 2,454 to 8,702 s each on 16 vCPUs (AMD EPYC).", "search for the lowest product with the learned potential PET-MAD and D3(BJ), 2 runs (145 atoms): 133 to 157 s each on 16 vCPUs (AMD EPYC, Intel Xeon).", "r²SCAN+rVV10 relaxation in our DFT code, with the learned potential PET-MAD choosing the steps, 4 runs (143 to 144 atoms): 32 to 377 s each on 16 vCPUs (AMD EPYC, Intel Xeon).", "r²SCAN+rVV10 single point in our DFT code, with a search for lower electronic states, 7 runs (143 to 145 atoms): 96 to 339 s each on 16 vCPUs (Intel Xeon, Intel Xeon 6975P-C).", "r²SCAN+rVV10 relaxation of a molecule in our DFT code, with the learned potential PET-MAD choosing the steps, 3 runs (1 to 2 atoms): 15 to 53 s each on 8 vCPUs (AMD EPYC, Intel Xeon).", "r²SCAN+rVV10 single point of a molecule in our DFT code, with a search for lower electronic states, 3 runs (1 to 2 atoms): 22 to 44 s each on 8 vCPUs (AMD EPYC, AMD EPYC 9755, Intel Xeon).", "rev-vdW-DF2 single point of a molecule in our DFT code, with a search for lower electronic states, 3 runs (1 to 2 atoms): 17 to 23 s each on 8 vCPUs (AMD EPYC, Intel Xeon).", "RPBE single point of a molecule in our DFT code, with a search for lower electronic states, 3 runs (1 to 2 atoms): 6 to 16 s each on 8 vCPUs (AMD EPYC, AMD EPYC 9755).", "HSE06-D3(BJ) single point of a molecule in our DFT code, with a search for lower electronic states, 3 runs (1 to 2 atoms): 11 to 22 s each on 8 vCPUs (AMD EPYC, AMD EPYC 9755, Intel Xeon).", "ωB97M-V single point of a molecule in our DFT code, with a search for lower electronic states, 3 runs (1 to 2 atoms): 34 to 64 s each on 8 vCPUs (AMD EPYC, AMD EPYC 9755, Intel Xeon).", "rev-vdW-DF2 single point in our DFT code, with a search for lower electronic states, 3 runs (143 to 144 atoms): 59 to 121 s each on 16 vCPUs (Intel Xeon, Intel Xeon 6975P-C).", "RPBE single point in our DFT code, with a search for lower electronic states, 3 runs (143 to 144 atoms): 49 to 105 s each on 16 vCPUs (AMD EPYC, Intel Xeon).", "HSE06-D3(BJ) single point in our DFT code, with a search for lower electronic states, 3 runs (143 to 144 atoms): 15 to 18 s each on one H100.", "ωB97M-V single point in our DFT code, with a search for lower electronic states, 3 runs (143 to 144 atoms): 30 to 35 s each on one H100.", "r²SCAN+rVV10 force constants by finite differences in our DFT code, 7 runs (143 to 145 atoms): 256 to 1,404 s each on 16 vCPUs (AMD EPYC, Intel Xeon).", "r²SCAN+rVV10 force constants by finite differences in our DFT code, 3 runs (1 to 2 atoms): 35 to 57 s each on 8 vCPUs (AMD EPYC, AMD EPYC 9755, Intel Xeon).", "r²SCAN+rVV10 search for saddles and their ends in our DFT code, with the learned potential PET-MAD choosing the steps (145 atoms): 672 s on 16 vCPUs (AMD EPYC).", "rev-vdW-DF2 single points on 4 structures in our DFT code, with a search for lower electronic states (145 atoms): 440 s on 16 vCPUs (Intel Xeon 6975P-C).", "RPBE single points on 4 structures in our DFT code, with a search for lower electronic states (145 atoms): 392 s on 16 vCPUs (Intel Xeon 6975P-C).", "HSE06-D3(BJ) single points on 4 structures in our DFT code, with a search for lower electronic states (145 atoms): 67 s on one H100.", "ωB97M-V single points on 4 structures in our DFT code, with a search for lower electronic states (145 atoms): 153 s on one H100.", "single points of a molecule or a capped cluster in HSE06-D3(BJ), ωB97M-V, r²SCAN+rVV10, in a triple-zeta basis, in our DFT code, 7 runs (1 to 15 atoms): 3 to 10 s each on 8 vCPUs (AMD EPYC).", "CCSD(T) of a molecule or a capped cluster in a triple-zeta basis, with MP2 in a quadruple-zeta one, in our DFT code, 7 runs (1 to 15 atoms): 2 to 116 s each on 8 vCPUs (AMD EPYC, AMD EPYC 9755)."]}